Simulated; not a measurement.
{"formula": "Sr2Ca3Sb3", "space_group": "P6_3/mcm", "property": "magnetic ground state among collinear orders", "method": {"name": "r²SCAN+rVV10", "program": "dft", "known_error": "On metals with no moment on V to Ni or in an f shell in our tests, it told rightly whether a magnet has a net moment or is an antiferromagnet in 4 of 7, gave moments to 7 of 18 that have no magnetic order, and made weak magnets' moments several times too large. Its competing phases and elements may have used any of our builds. Put on one zero, their energies agreed within 0.13 meV per atom in nine of ten, but about one magnetic run in fifty ended in another state."}, "notes": ["The moments are spins alone, and a site's is that within a sphere whose radius is about 0.4 of its atom's shortest bond.", "The values with spin–orbit coupling rest on a further run, with no atom moved and the spins started along c. All the others leave it out."], "caution": "Some of these results are doubtful; see the notes after them.", "values": {"magnetic_order": "ferromagnetic", "kind_of_order_is_decided_in_this_method": false, "net_moment_μB_per_formula_unit": 0.9, "magnetisation_T": 0.04, "site_moments_μB": {"Ca": 0.06}, "spin_polarisation_at_fermi_level_percent": -27, "with_spin_orbit": {"net_spin_moment_μB_per_formula_unit": 0.86}, "without_it_on_the_same_k_points": {"net_spin_moment_μB_per_formula_unit": 0.86}, "list_of_orders": [{"order": "parallel spins", "energy_meV_per_magnetic_atom": 0}, {"order": "no moments", "energy_meV_per_magnetic_atom": 29}]}, "structure": {"cell": {"a": 9.183, "c": 7.298}, "sites": [["Sr", "4d", "1/3", "2/3", 0], ["Ca", "6g", 0.2512, 0, 0.25], ["Sb", "6g", 0.6153, 0, 0.25]], "relaxed_in": "r²SCAN+rVV10", "starting_structure": "a calculated one, made by putting other elements into a structure from the Materials Project or the Crystallography Open Database and relaxing it with the learned potential PET-OMat"}, "ground_state": {"method": "r²SCAN+rVV10", "program": "dft", "energy_above_hull_meV_per_atom": 27}, "notes_on_the_results": {"notes": ["By their coarse meshes of k-points, the list's energies can be several meV off.", "The polarisation is averaged over about 0.1 eV, and is negative since it favours the minority spin.", "The magnetic order is undecided, since a rougher run with opposed spins, which are slight within the atomic spheres, ended near or below parallel spins and wasn't followed up. The values are for the lowest of the other states. DFT often gives a metal weak moments that the real one lacks, so this one's may not be real.", "No state is clearly lower than this one, of those found from seven collinear starts. The list's distances and energies, per Ca, are from rougher runs with fewer k-points, on the structure relaxed from parallel spins. With the full k-points, and relaxed only where that promised a gain, the best other state lies 29 meV per Ca higher. Most of the moment lies outside the spheres of the atoms that count as magnetic, so these energies aren't couplings between those atoms' spins. One rougher run, whose opposed spins are slight within the atomic spheres, ended 0.8 meV per Ca below parallel spins, and isn't counted among the other states. So parallel spins may lead by less or not at all.", "It isn't a half-metal: the minority spin has a gap of 0.22 eV, but the Fermi level lies 0.09 eV above it."]}}